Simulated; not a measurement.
{"formula": "TiPdAl", "space_group": "P6_3/mmc", "property": "relaxed structure and formation energy", "method": {"name": "r²SCAN", "program": "dft", "known_error": "On alloys and other crystals with few anions or none in our tests, it missed measured formation enthalpies by 0.05 eV per atom and volumes by 1.5% on average. Its competing phases and elements may have used any of our builds. Put on one zero, their energies agreed within 0.13 meV per atom in nine of ten, but about one magnetic run in fifty ended in another state."}, "notes": ["A learned potential took the relaxation's first steps, and DFT finished it. No distortion of lower symmetry was looked for, except any that an order of spins or orbitals brings, so the crystal may be unstable against one.", "The hull is built from a list of measured and predicted phases of these elements, in the same method. Most of those were relaxed by a learned potential and then loosely by DFT, which in a few left the potential's cell as it was.", "In our tests the cohesive energies of 22 transition metals missed by 0.4 eV per atom on average, and a compound carries its elements' errors in proportion.", "The states at the Fermi level are averaged over about 0.1 eV.", "The formation energy is relative to ω-Ti (lower in r²SCAN than its usual form), fcc Pd (ferromagnetic in r²SCAN, unlike the real metal; the moments lower that metal by about 10 meV per Pd atom) and fcc Al.", "Our list of phases has no other structure of this formula, so none was compared."], "caution": "Some of these results are doubtful; see the notes after them.", "structure": {"cell": {"a": 4.425, "c": 5.429}, "sites": [["Ti", "2a", 0, 0, 0], ["Pd", "2c", "1/3", "2/3", 0.25], ["Al", "2d", "1/3", "2/3", 0.75]], "relaxed_in": "r²SCAN", "before_relaxation": {"source": "a calculated one, made by putting other elements into a structure from the Materials Project or the Crystallography Open Database and relaxing it with the learned potential PET-OMat", "space_group": "P6_3/mmc", "cell": {"a": 4.49, "c": 5.318}, "sites": [["Ti", "2a", 0, 0, 0], ["Pd", "2c", "1/3", "2/3", 0.25], ["Al", "2d", "1/3", "2/3", 0.75]]}}, "values": {"formation_energy_eV_per_atom": -0.692, "energy_above_hull_meV_per_atom": 0, "cohesive_energy_eV_per_atom": 4.82, "band_gap_eV": 0.0, "states_at_fermi_level_per_eV_per_atom": 0.63, "unenhanced_sommerfeld_coefficient_mJ_per_K2_per_mol_of_atoms": 1.48, "density_g_per_cm3": 6.54, "volume_Å3_per_atom": 15.34, "magnetic_order": "antiferromagnetic", "kind_of_order_is_decided_in_this_method": true, "net_moment_μB_per_formula_unit": 0.0, "dimensions_of_bonding": 3, "is_polar": false, "nearest_neighbours_Å": {"Pd–Al": 2.55, "Ti–Ti": 2.71}, "neighbours": {"Ti": "2 Ti at 2.71 Å, 6 Pd at 2.89 Å and 6 Al at 2.89 Å", "Pd": "5 Al (3 at 2.55 and 2 at 2.71 Å) and 6 Ti at 2.89 Å", "Al": "5 Pd (3 at 2.55 and 2 at 2.71 Å) and 6 Ti at 2.89 Å"}, "shortest_distances_of_other_pairs_Å": {"Pd–Pd": 3.73, "Al–Al": 3.73}, "lowest_mixture_of_other_formulas": [{"formula": "Ti2PdAl3", "space_group": "P6_3/mmc", "share_of_atoms": 0.444, "formation_energy_eV_per_atom": -0.625, "structure_is_by_analogy": true}, {"formula": "Pd2TiAl", "space_group": "Fm-3m", "share_of_atoms": 0.444, "formation_energy_eV_per_atom": -0.774, "structure_is_from": "the Materials Project"}, {"formula": "Ti2Pd", "space_group": "I4/mmm", "share_of_atoms": 0.111, "formation_energy_eV_per_atom": -0.453, "structure_is_from": "the Materials Project"}], "energy_above_that_mixture_meV_per_atom": -20}, "notes_on_the_results": {"notes": ["The relaxed crystal is itself among the listed phases, one built by analogy with a form of TiPtAl.", "DFT often gives a metal weak moments that the real one lacks, so this one's may not be real.", "In its magnetic order, a distortion shifts atoms by up to 0.03 Å, which is averaged out in the structure that is given."]}, "run_times": {"relaxation_and_ground_state": ["The learned potential PET-MAD, first guess at the structure, which DFT may not use (6 atoms): 8 s on 4 vCPUs (AMD EPYC).", "r²SCAN single point, 17 runs: from 4 s (6 atoms, 5×5×5 k-mesh, spin-polarised) to 69 s (24 atoms, 128 k-points, spin-polarised, light settings) on 4 vCPUs, summing to 5.5 min.", "r²SCAN single point, 4 runs (spin-polarised): from 12 s (12 atoms, 480 k-points) to 2.6 min (24 atoms, 360 k-points) on 16 vCPUs, summing to 3.5 min.", "r²SCAN relaxation, 5 runs: from 5 s (6 atoms, 567 k-points, spin-polarised, 6 steps) to 64 s (24 atoms, 120 k-points, spin-polarised, 5 steps) on 16 vCPUs, summing to 2.2 min.", "r²SCAN relaxation, 4 runs (6 atoms): from 11 s (567 k-points, spin-polarised, 5 steps) to 43 s (1,089 k-points, spin-polarised, 5 steps) on 4 vCPUs, summing to 88 s.", "r²SCAN single point with band energies (24 atoms, 360 k-points, bands at 113 k-points, spin-polarised): 90 s on 16 vCPUs (AMD EPYC).", "Together these used 2.4 vCPU-hours."]}}